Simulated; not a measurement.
{"formula": "YOF", "space_group": "R-3m", "property": "lattice thermal conductivity", "of": {"temperature_K": 300}, "method": {"name": "the phonons' Boltzmann equation with three-phonon, four-phonon and isotope scattering, and wave-like tunnelling between branches, on forces from r²SCAN", "program": "The DFT code, phono3py 4.13 and FourPhonon 1.3, with our own scripts for the force constants", "known_error": "In our test of r²SCAN near 300 K on 44 crystals that are bonded in three dimensions, it lay typically 13% above single crystals' measured values and 50% above polycrystals', and one in ten was off by a factor of 2."}, "notes": ["The conductivity is a mean over directions, for the perfect lattice as it is at 0 K, whether or not that survives to this temperature.", "The force constants were fitted to the forces in 124 randomly displaced supercells, with Born charges found by perturbation theory with r²SCAN.", "The strongest bonds set the cubic forces' share, which says little of a loosely held atom.", "The carriers' medians are weighted by the heat that each mode carries, and that of the free path needn't be the product of the other two. These medians follow whichever modes still carry the heat, so more scattering can raise them.", "Branches are counted from the lowest at each wavevector.", "The phonons' mesh has 2,025 wavevectors, and a listed mode's share of the heat is that of all its equivalent wavevectors together. The modes nearest Γ also stand for the longer waves that the mesh misses, so their shares, and those of the lowest frequencies, depend on the mesh.", "Tunnelling between branches is in the conductivity, and is left out of the shares of the heat and of the medians. Tunnelling isn't calculated again for any figure in grains, with one isotope or without four-phonon scattering.", "The grains' walls are taken to scatter every phonon.", "Wavevectors q are in the reciprocal axes of the conventional cell.", "The remaining notes are on the crystal's structure and ground state.", "The gap in r²SCAN is typically 20 to 30% too narrow, by our tests."], "structure": {"cell": {"a": 3.797, "c": 18.904}, "sites": [["Y", "6c", 0, 0, 0.2415], ["O", "6c", 0, 0, 0.1213], ["F", "6c", 0, 0, 0.3695]], "relaxed_in": "r²SCAN", "starting_structure": "a measured one from the Crystallography Open Database"}, "values": {"conductivity_W_per_m_K": 7.6, "conductivity_by_axis_W_per_m_K": {"a": 8.5, "b": 8.5, "c": 5.9}, "isotopically_pure_conductivity_W_per_m_K": 7.6, "conductivity_in_100_nm_grains_W_per_m_K": 5.5, "lattice_thermal_diffusivity_mm2_per_s": 2.9, "isochoric_heat_capacity_MJ_per_m3_K": 2.61, "heat_carriers": {"median_free_path_nm": 20, "median_speed_km_per_s": 3.5, "median_lifetime_ps": 5.5, "percent_of_heat_capacity_that_carries_half_the_heat": 1.3}, "frequency_below_which_heat_is_carried_cm-1": {"50%": 88, "90%": 227}, "percent_of_heat_by_frequency_cm-1": {"0 to 50": 27, "50 to 100": 30, "100 to 150": 18, "150 to 200": 12, "200 to 250": 4, "250 to 300": 3, "300 to 350": 3, "over 350": 3}, "percent_of_heat_by_branch": {"1": 23, "2": 27, "3": 25, "4": 5, "5": 7, "6": 2, "7 to 18": 10}, "modes_that_carry_the_most_heat": [{"branch": 3, "at": "q = (1/15, 0, 0)", "equivalent_wavevectors": 6, "frequency_cm-1": 46, "speed_km_per_s": 6.9, "lifetime_ps": 37, "percent_of_heat": 7.0}, {"branch": 1, "at": "q = (1/15, 0, 0)", "equivalent_wavevectors": 6, "frequency_cm-1": 25, "speed_km_per_s": 3.8, "lifetime_ps": 67, "percent_of_heat": 4.0}, {"branch": 3, "at": "q = (1/15, 0, 1/3)", "equivalent_wavevectors": 6, "frequency_cm-1": 65, "speed_km_per_s": 7.0, "lifetime_ps": 16, "percent_of_heat": 2.6}, {"branch": 2, "at": "q = (1/15, 0, 0)", "equivalent_wavevectors": 6, "frequency_cm-1": 26, "speed_km_per_s": 4.2, "lifetime_ps": 37, "percent_of_heat": 2.6}, {"branch": 2, "at": "q = (0, 1/15, 1/3)", "equivalent_wavevectors": 6, "frequency_cm-1": 39, "speed_km_per_s": 4.1, "lifetime_ps": 39, "percent_of_heat": 2.2}, {"branch": 1, "at": "q = (0, 1/15, 1/3)", "equivalent_wavevectors": 6, "frequency_cm-1": 32, "speed_km_per_s": 3.9, "lifetime_ps": 33, "percent_of_heat": 1.7}, {"branch": 2, "at": "q = (1/15, 1/15, 1/3)", "equivalent_wavevectors": 12, "frequency_cm-1": 50, "speed_km_per_s": 4.2, "lifetime_ps": 16, "percent_of_heat": 1.6}, {"branch": 3, "at": "q = (0, 1/15, 1/3)", "equivalent_wavevectors": 6, "frequency_cm-1": 57, "speed_km_per_s": 6.2, "lifetime_ps": 12, "percent_of_heat": 1.6}], "heat_capacity_weighted_anharmonic_linewidth_percent_of_frequency": 2.6, "cubic_forces_at_classical_thermal_displacements_percent_of_harmonic": 15, "four_phonon_percent_of_heat_carrying_phonons_scattering": 5, "tunnelling_percent_of_conductivity": 5}, "ground_state": {"method": "r²SCAN", "program": "dft", "energy_above_hull_meV_per_atom": 0, "magnetic_order": "none"}, "notes_on_the_results": {"notes": ["The conductivity would be 6% higher without four-phonon scattering, and unchanged in the relaxation-time approximation.", "Our own correction for the longest sound waves, which phono3py's mesh samples poorly, gives 11% of the conductivity.", "A separate calculation of its harmonic spectrum, by frozen waves, found no imaginary mode at its own wavevectors."]}, "run_times": {"this_property": ["Drawing of randomly displaced supercells: 1 s on 4 vCPUs (Intel Xeon).", "r²SCAN single point, 128 runs: from 3 s (18 atoms, 2×2×2 k-mesh) to 16 s (30 atoms, 16 k-points) on 4 vCPUs, summing to 17 min.", "r²SCAN DFPT permittivity and Born charges with their ground state (6 atoms, 108 k-points): 23 s on 4 vCPUs (Intel Xeon).", "phono3py and FourPhonon, phonon Boltzmann transport with three-phonon scattering and randomly sampled four-phonon processes, after a fit of force constants to given forces (6 atoms, 2,025 three-phonon q-points): 3.2 min on 16 vCPUs (AMD EPYC).", "Together these used 2.0 vCPU-hours."]}}